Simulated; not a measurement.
{"formula": "BiSc2IrO8", "space_group": "Cmmm", "property": "surface energy and band edges", "of": {"face": "(1 3 0)", "terminations": ["2 O, with BiIr at 1.22 Å beneath it as cut", "2 O, with 2 O at 0.29 Å, 2 Sc at 0.43 Å and 2 O at 0.86 Å beneath it as cut"]}, "method": {"name": "r²SCAN on a slab, with HSE06 for the band edges that are marked so", "program": "dft"}, "notes": ["The cut isn't flat, but goes round some atoms.", "The cut breaks 8.8 Sc–O (2.13 Å), 1.5 Bi–O (2.08 Å) and 1.5 Ir–O (1.92 Å) bonds per nm², for the two new faces together.", "The slab's two sides differ, so its energy and stress are their means, and any pair of numbers is in the order of the terminations.", "The slab is bare and stoichiometric. A learned potential (PET-OMat) chose its cut and starting positions, from which r²SCAN relaxed it, with its middle held.", "The values leave out spin–orbit coupling.", "The remaining notes are on the crystal's structure and ground state.", "The magnetic orders were compared without spin–orbit coupling, which is strong on Ir, and can change which is lowest.", "r²SCAN can choose the wrong magnetic order, or give one to a crystal that really has none."], "caution": "Some of these results are doubtful; see the notes after them.", "values": {"mean_surface_energy_J_per_m2": null, "ionisation_energy_eV": null, "electron_affinity_eV": null}, "structure": {"cell": {"a": 6.674, "b": 6.835, "c": 6.43}, "sites": [["Bi", "2a", 0, 0, 0], ["Sc", "4l", 0, 0.5, 0.2544], ["Ir", "2d", 0, 0, 0.5], ["O", "4g", 0.3119, 0, 0], ["O", "4h", 0.2873, 0, 0.5], ["O", "8n", 0, 0.1889, 0.2697]], "relaxed_in": "r²SCAN", "starting_structure": "a calculated one from the Alexandria database", "slab": {"atoms": 192, "thickness_A": 17.2, "surface_cell": {"a": 12.38, "b": 12.38, "gamma": 62.6}}}, "ground_state": {"method": "r²SCAN", "program": "dft", "energy_above_hull_meV_per_atom": 0, "magnetic_order": "antiferromagnetic"}, "notes_on_the_results": {"notes": ["The slab, or the cell that it's set against, may not have kept the crystal's state of spins and orbitals, since the slab has under a quarter of that cell's gap. So its figures are unreliable, and none is given as a value.", "The remaining notes are on the crystal's structure and ground state.", "Without a U, the gap in r²SCAN of a compound with moments on an open d shell can be several times too narrow."], "on_the_method": {"known_error": "None applies, since it gives no value."}}, "run_times": {"this_property": ["The learned potential PET-OMat, first guess at the structure, which DFT may not use (24 atoms): 11 s on 4 vCPUs (Intel Xeon).", "The learned potential PET-OMat, screening and relaxations of candidate slabs, 5 runs: from 8 s (at most 96 atoms) to 6.9 min (at most 96 atoms, 8 faces) on 16 vCPUs, summing to 18 min.", "r²SCAN relaxation in a fixed cell, 6 runs (spin-polarised, cell with vacuum): from 61 s (72 atoms, 8 k-points, 5 steps) to 5.3 min (192 atoms, 4 k-points, 6 steps) on 16 vCPUs, summing to 21 min.", "r²SCAN single point, 15 runs (spin-polarised): from 16 s (24 atoms, 150 k-points) to 8.6 min (192 atoms, 9 k-points, cell with vacuum) on 16 vCPUs, summing to 41 min.", "r²SCAN single point, 2 runs (192 atoms, 25 k-points, spin-polarised, cell with vacuum): 8.0 to 8.9 min each on 32 vCPUs (AMD EPYC).", "r²SCAN single point with band energies, 4 runs (spin-polarised): from 11 s (24 atoms, 75 k-points, bands at 1 k-point) to 13 min (192 atoms, 9 k-points, bands at 10 k-points, cell with vacuum) on 16 vCPUs (AMD EPYC), summing to 21 min.", "r²SCAN single point with band energies (24 atoms, 3×3×3 k-mesh, bands at 1 k-point, spin-polarised): 22 s on 4 vCPUs (Intel Xeon).", "HSE06 single point with band energies (24 atoms, 3×3×3 k-mesh, bands at 5 k-points, spin-polarised): 44 s on 16 vCPUs (AMD EPYC).", "HSE06 single point, 2 runs (spin-polarised, cell with vacuum): 6.5 min (72 atoms, 6 k-points) and 16 min (120 atoms, 4 k-points) on 16 vCPUs (AMD EPYC).", "HSE06 single point, unfinished (96 atoms, 6 k-points, spin-polarised, cell with vacuum): 5.0 h on 32 vCPUs (Intel Xeon).", "Together these used 202 vCPU-hours.", "These runs were for 4 cuts of its faces together."]}}